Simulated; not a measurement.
{"formula": "FeUI6", "space_group": "C2/m", "property": "effective masses", "method": {"name": "r²SCAN+U+rVV10 without spin–orbit coupling or phonons, as the bare bands' conductivity masses, averaged over each edge's carriers at 300 K", "program": "The DFT code and BoltzTraP2 26.3.1"}, "notes": ["A carrier's mass is the harmonic mean over directions.", "The distance to the next band is the least at one k-point, among the states within 0.1 eV of the edge.", "The masses are averaged over magnetic domains.", "The moments are held in their order, which a real crystal may have lost at 300 K. Another order, even of nearly the same energy, can halve or double a heavy mass.", "Values are capped at 50 mₑ. A heavier mass is only rough, and the interpolation's noise can make it far too light.", "These masses can depend strongly on the U, and with the same U two codes differed by a quarter in one of our tests. Real carriers in such a crystal may hop as small polarons, which are left out.", "In reality an actinide's 5f bands are much changed by spin–orbit coupling and by correlation, which are left out, so the figures for any edge that is made of them are only a rough guide.", "The remaining notes are on the crystal's structure and ground state.", "A partly filled 5f shell has several states in r²SCAN, and a calculation can end in one that is up to 0.1 eV per atom above the lowest, with another gap and another ranking of the magnetic orders.", "The ground state's moments on uranium are the spins alone, without the orbital moments that spin–orbit coupling brings. The real moments on uranium, and their order, may be quite different, or they may vanish.", "r²SCAN puts the filled 5f levels of uranium too high and the empty ones too low, so the real gap may be much wider than r²SCAN's, as it was by 1.5 to 2 eV in our tests of three dioxides.", "r²SCAN+U+rVV10 can choose the wrong magnetic order, or give one to a crystal that really has none."], "caution": "Some of these results are doubtful; see the notes after them.", "values": {"electron_mass_mₑ": 26, "electron_masses_by_direction_mₑ": {"at 2° from c": 11, "along b": "over 50", "at 2° from the normal to the bc plane": "over 50"}, "electron_density_of_states_mass_mₑ": 10, "effective_density_of_conduction_states_at_300_K_per_cm3": 8.2e+20, "distance_to_the_next_conduction_band_of_its_spin_eV": 0.03, "hole_mass_mₑ": 13, "hole_masses_by_direction_mₑ": {"at 2° from c": 5.7, "along b": 24, "at 2° from the normal to the bc plane": "over 50"}, "hole_density_of_states_mass_mₑ": 9.0, "effective_density_of_valence_states_at_300_K_per_cm3": 6.8e+20, "distance_to_the_next_valence_band_of_its_spin_eV": 0.0}, "structure": {"cell": {"a": 7.294, "b": 12.597, "c": 6.945, "beta": 90.41}, "sites": [["Fe", "2a", 0, 0, 0], ["U", "2c", 0, 0, 0.5], ["I", "4i", 0.3247, 0, 0.7647], ["I", "8j", 0.164, 0.1615, 0.2338]], "relaxed_in": "r²SCAN+U+rVV10 (U = 2.5 eV on Fe)", "starting_structure": "a calculated one from the Alexandria database"}, "ground_state": {"method": "r²SCAN+U+rVV10", "program": "dft", "energy_above_hull_meV_per_atom": 0, "magnetic_order": "antiferromagnetic"}, "notes_on_the_results": {"notes": ["Electrons: 10.8 mₑ at 2° from c, 54 along b and 150 at 2° from the normal to the bc plane, with a harmonic mean of 25.5. Their density-of-states mass, with all bands and valleys, is 10.3 mₑ. At the edge's own wavevector, the next band of its spin lies 0.11 eV higher. Among the states within 0.1 eV of the edge, that vertical distance falls to about 0.03 eV.", "Holes: 5.70 mₑ at 2° from c, 23.7 along b and 55 at 2° from the normal to the bc plane, with a harmonic mean of 12.7. Their density-of-states mass, with all bands and valleys, is 8.99 mₑ. At the edge's own wavevector, the next band of its spin lies 0.11 eV lower. Among the states within 0.1 eV of the edge, that vertical distance falls to zero.", "The gap of these bands, 0.94 eV, is well under HSE06's, 2.50, so their edges may be other states than the real ones, or have other shapes.", "The magnetic cell is twice as large as the crystal's primitive cell. That folds the bands, so the next band can be the same one, brought from another wavevector.", "The remaining notes are on the crystal's structure and ground state.", "The crystal's structure is within 0.1 Å of space group P-31m."], "on_the_method": {"known_error": "We have no test on magnets or on bands as narrow as its electrons' and holes', whose masses depend strongly on the functional and the U, and whose real carriers often hop as small polarons."}}, "run_times": {"this_property": ["r²SCAN+U+rVV10 single point with band energies, 4 runs (16 atoms, 64 k-points, spin-polarised): from 19 min (bands at 46 k-points) to 20 min (bands at 320 k-points) on 16 vCPUs (AMD EPYC), summing to 77 min.", "BoltzTraP2, band interpolation and Boltzmann transport (16 atoms, 12 bands, 267 irreducible k-points): 5 s on 4 vCPUs (AMD EPYC).", "Together these used 21 vCPU-hours."]}}